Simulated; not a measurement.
{"formula": "La6Sn2NF", "space_group": "Fm-3m", "property": "electric field gradients and quadrupole couplings", "method": {"name": "r²SCAN+rVV10", "program": "dft", "known_error": "In our tests on 74 crystals, 83 quadrupole couplings of various elements lay typically 10% from the measured ones, and within 25% four times in five, though small ones can be far off."}, "notes": ["The gradients are for atoms at rest. Vzz is the tensor's principal value of largest size. A coupling is the size of eQVzz/h, for the isotope's tabulated quadrupole moment Q (Stone, IAEA, INDC(NDS)-0833, 2021).", "Spin–orbit coupling is left out, which can move the gradients at and beside Sn. In our tests it moved some heavy elements' by next to nothing, and Bi's in Bi₂Se₃ by over half."], "values": {"sites": {"La": {"Vzz_1e21_V_per_m2": -8.3, "asymmetry": 0.0, "Vzz_axis": "along ⟨100⟩ (along its bonds to F and N)", "isotope": "139La", "quadrupole_coupling_size_MHz": 41.3, "highest_NQR_line_MHz": 8.86}, "Sn": {"Vzz_1e21_V_per_m2": 0.0}, "N": {"Vzz_1e21_V_per_m2": 0.0}, "F": {"Vzz_1e21_V_per_m2": 0.0}}}, "structure": {"cell": {"a": 10.153}, "sites": [["La", "24e", 0.244, 0, 0], ["Sn", "8c", 0.25, 0.25, 0.25], ["N", "4a", 0, 0, 0], ["F", "4b", 0.5, 0.5, 0.5]], "relaxed_in": "r²SCAN+rVV10", "starting_structure": "a calculated one from the Alexandria database"}, "ground_state": {"method": "r²SCAN+rVV10", "program": "dft", "energy_above_hull_meV_per_atom": 43, "magnetic_order": "none"}, "notes_on_the_results": {"notes": ["Among the atoms of La, Vzz lies along 3 different directions."]}, "run_times": {"this_property": ["r²SCAN+rVV10 single point with electric field gradients (10 atoms, 12×12×12 k-mesh): 13 s on 16 vCPUs (AMD EPYC).", "r²SCAN+rVV10 single point with electric field gradients (10 atoms, 9×9×9 k-mesh): 23 s on 4 vCPUs (AMD EPYC).", "Together these used 5.0 vCPU-minutes."]}}